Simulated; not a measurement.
{"formula": "ZrAsO4", "space_group": "Cm", "property": "piezoelectric response", "method": {"name": "r²SCAN, from the Berry phases and stresses of strained cells, the Born charges and the vibrations at Γ, at 0 K", "program": "dft", "known_error": "In our tests of r²SCAN on three crystals like wurtzite, d₃₃ was 2 to 20% from the measured one, and a soft crystal's coefficients, or those whose electrons' and atoms' parts largely cancel, can be much further off."}, "notes": ["The coefficients are the independent ones of one domain, in Voigt's notation, with x along a and y in the plane of a and b. e is for a held strain, and d for a free crystal. Both change sign in the inverted crystal.", "The remaining notes are on the crystal's structure and ground state.", "The gap in r²SCAN is typically 20 to 30% too narrow, by our tests."], "structure": {"cell": {"a": 8.721, "b": 6.669, "c": 6.525, "beta": 109.68}, "sites": [["Zr", "2a", 0, 0, 0], ["Zr", "2a", 0.4659, 0, 0.1937], ["As", "2a", 0.5447, 0, 0.7677], ["As", "2a", 0.9133, 0, 0.4271], ["O", "2a", 0.0278, 0, 0.689], ["O", "2a", 0.238, 0, 0.1572], ["O", "2a", 0.7157, 0, 0.3925], ["O", "2a", 0.7508, 0, 0.8863], ["O", "4b", 0.4712, 0.3129, 0.2909], ["O", "4b", 0.4924, 0.1815, 0.9395]], "relaxed_in": "r²SCAN", "starting_structure": "a calculated one from the Open Quantum Materials Database"}, "values": {"largest_longitudinal_e_C_per_m2": 0.34, "largest_longitudinal_d_pC_per_N": 3.1, "largest_shear_d_pC_per_N": 7.1, "size_of_hydrostatic_d_pC_per_N": 1.1, "largest_longitudinal_g_mV_m_per_N": 29.7, "largest_thickness_coupling_k2_percent": 0.8, "largest_shear_thickness_coupling_k2_percent": 1.8, "largest_clamped_film_e31f_C_per_m2": 0.35, "largest_harvesting_figure_GPa": 1.2, "e_C_per_m2": {"e11": -0.04, "e12": 0.29, "e13": 0.28, "e15": -0.2, "e24": 0.0, "e26": 0.02, "e31": 0.15, "e32": -0.36, "e33": -0.1, "e35": 0.15}, "d_pC_per_N": {"d11": -1.0, "d12": 0.9, "d13": 1.2, "d15": -5.7, "d24": 0.3, "d26": 0.6, "d31": 1.8, "d32": -1.6, "d33": 0.2, "d35": 4.8}, "elastic_constants_GPa": {"C11": 131, "C12": 40.6, "C13": 33.6, "C22": 229, "C23": 40.5, "C33": 116, "C44": 35.4, "C55": 28.7, "C66": 45.6, "C15": -3.4, "C25": -13.2, "C35": -24.5, "C46": -11.1}}, "ground_state": {"method": "r²SCAN", "program": "dft", "energy_above_hull_meV_per_atom": 45, "magnetic_order": "none"}, "notes_on_the_results": {"notes": ["The longitudinal e is largest in size along (x, y, z) = (−0.57, 0.00, 0.82), at −0.34 C/m². Of that, −0.04 comes from the electrons with the atoms held, and −0.30 from the atoms' shifts, to which the vibration at 302 cm⁻¹ (48% Zr, 38% As and 15% O, by kinetic energy) gives −0.27.", "A plate's most nearly longitudinal thickness vibration has a coupling k² of up to 0.8%, with the plate's normal along (x, y, z) = (−0.59, 0.00, 0.81). Along it, the static permittivity with the cell held is 11.4, and the stiffness against stretching is 139 GPa. A shear thickness vibration's k² is up to 1.8%, with the normal along (x, y, z) = (−0.95, 0.00, 0.30). Its motion is along (x, y, z) = (0.29, 0.00, 0.96), with an e of 0.30 C/m² in size and a stiffness at zero field of 44.1 GPa. The static permittivity along that normal is 13.1.", "In a film that its substrate holds in the plane, the transverse coefficient e₃₁,f, which is the charge on its faces for a stretch in the plane, is up to 0.35 C/m² in size, with the film's normal along (x, y, z) = (−0.62, 0.00, 0.79). With that normal, e₃₁,f is −0.35 C/m² for a stretch along (x, y, z) = (0.00, 1.00, 0.00), against +0.27 for one across that. Of the −0.35, −0.08 comes from the electrons with the atoms held, and −0.27 from the atoms' shifts, to which the vibration at 540 cm⁻¹ (87% O, by kinetic energy) gives −0.16. The harvesting figure e₃₁,f²/ε is up to 1.2 GPa, with the normal along (x, y, z) = (−0.52, 0.00, 0.85), where the film's relative permittivity is 11.2.", "In size, the largest longitudinal d is 3.1 pC/N, along (x, y, z) = (−0.65, 0.00, 0.76). The largest voltage coefficient g of a plate with electrodes on its faces, which is d over the free crystal's permittivity, both along its normal, is 29.7 mV m/N, along (x, y, z) = (−0.61, 0.00, 0.80). The largest shear coefficient of any cut is 7.1 pC/N in size, with the field along (x, y, z) = (−0.96, 0.00, 0.28), and the shear in a plane that contains the field. The hydrostatic coefficient, which is the polarisation that an equal pressure on all sides gives, is 1.1 pC/N in size."]}, "run_times": {"this_property": ["r²SCAN DFPT Γ-point phonons, permittivity and Born charges with their ground state (12 atoms, 48 k-points, further k-points of its own for the field's response): 27 s on 16 vCPUs (AMD EPYC).", "r²SCAN single point with Berry-phase polarisation, 9 runs (12 atoms, 100 k-points): 24 to 39 s each on 4 vCPUs (Intel Xeon), summing to 4.8 min.", "Together these used 27 vCPU-minutes."]}}